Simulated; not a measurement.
{"material": "amorphous SiO₂/largely crystalline HfO₂ with an oxide layer of 50% Hg and 50% Ta", "family": "dipole layers between amorphous silica and largely crystalline hafnia", "design": {"dopant": "Hg", "codopant": "Ta", "share": 50}, "added_cations_1e14_per_cm2": {"Hg": 3.63, "Ta": 3.63}, "method": "Learned potentials made this structure. NEP89 quenched the two films, and PET-MAD relaxed them, and then, with every mass set to 25 u, melted the middle of the stack at 5000 K, held it at 3200 K for 4.5 ps, cooled it to 1400 K in 9 ps and then to 100 K, and relaxed it. r²SCAN at 500 eV (PAW, Γ point, dipole correction) then relaxed it for up to 12 steps, towards 0.12 eV/Å. Atoms tagged 0 stayed where the potentials put them, and those tagged 2 moved as one body. The undoped stacks' and crystalline oxides' values were calculated beforehand in the DFT code, with the same PAW files. A threshold shift is the vacuum step of a blank, which is the same stack with a layer of HfO₂, less this stack's.", "check_against_measurements": "This method missed its check: for six elements, differences between mean shifts were 0.32 V off, where 0.25 was allowed and predicting no change gives 0.44. That supports a large change's direction, and not its size. The other quantities are unchecked. No measured shift was compared for Hg.", "limits": "There is no silicon channel, gate metal or fixed charge, and the layer was put at the interface by hand. The potentials have no explicit long-range electrostatics. PET-MAD's energies favour large dipoles more than r²SCAN's do, so it probably exaggerates differences between layers. The slab's free faces can set its gap. The melt's height is fixed by an assumed volume for each oxide, which the added thickness mostly repeats.", "note": "This is one small glass. Its step scatters from glass to glass by 0.6 to 1.2 V, depending on the layer, so only the mean of many is a prediction. A state's shares are as the DFT code divides it among the atoms, and another division would give other shares.", "zero_of_the_shifts": "The blank only adds HfO₂ to HfO₂, which should shift nothing, yet its vacuum step lies 0.26 ± 0.05 V from that of the stack with no layer, for an unknown cause. So the zero of these shifts is unsure by about that much, and those from the blank were mostly more negative than the measured ones.", "left_out_of_the_mean_because": "the gap was under 0.2 eV", "r2SCAN": {"vacuum_step_hafnia_less_silica_eV": 0.907, "slab_gap_eV": 0.146, "highest_filled_state_shares": {"O": 0.94, "Si": 0.0, "Hf": 0.05, "Ta": 0.0, "Hg": 0.0}, "lowest_empty_state_shares": {"O": 0.47, "Si": 0.02, "Hf": 0.01, "Ta": 0.02, "Hg": 0.49}, "threshold_shift_V": -1.454, "largest_force_left_eV_per_angstrom": 1.732, "dopants": {"Hg": {"effective_coordination_number": 2.16, "oxygen_bond_angstrom": 2.06, "share_of_its_oxygens_on_Si": 0.5, "share_of_its_oxygens_on_Hf": 0.38}, "Ta": {"effective_coordination_number": 4.78, "oxygen_bond_angstrom": 1.937, "share_of_its_oxygens_on_Si": 0.12, "share_of_its_oxygens_on_Hf": 0.76}}, "Si_O_Si_bridges": 45, "oxygens_on_one_Si": 6, "O_O_bonds": 0}, "structure_from_the_learned_potentials": {"cell_angstrom": [10.5, 10.5, 30.0], "elements": "O O Si Si O O O O O Si O O O Si Si Si O O Si O Si O O Si O Si O Si O O O O O O O Si Si O Si O Si Si Si O O O Si Si O Si O O O O Si O O Si O O O O O O Si O O O O O Si O Hf O O O O Hf Hf Hf O O O O O Hf O Hf O Hf O O O O Hf Hf O O Hf O O O Hf Hf Hf O O O O Hf O O Hf O O Hf Hf O O O O O O O O Hf O Hf O O O O Hf O O O Hf Hf O Hf O O Hf O O O Ta O O O Ta Ta O O O Ta O Hg O O O Hg O Hg Hg O", "tags": "0101110001010011111010110011101101100000001000010100000110111011010100112212122211112121211122221212111212221122211211221221111211121221222112121111111111111111111111", "positions_angstrom": [[4.548, 9.423, 6.499], [9.893, 3.469, 9.557], [1.286, 8.733, 9.108], [0.736, 2.637, 9.925], [4.312, 1.669, 13.853], [3.361, 0.778, 10.645], [8.358, 1.677, 8.669], [8.595, 7.397, 7.962], [8.01, 4.345, 7.774], [4.783, 6.262, 10.473], [7.079, 8.586, 6.009], [0.832, 1.576, 11.168], [4.397, 6.359, 8.886], [4.321, 5.8, 7.389], [5.821, 8.538, 12.412], [3.786, 0.157, 13.597], [9.035, 8.78, 10.108], [7.565, 3.123, 11.074], [9.102, 6.082, 12.015], [0.946, 1.65, 8.651], [9.376, 7.37, 9.386], [2.76, 8.645, 8.42], [5.889, 1.22, 9.889], [4.334, 3.299, 13.635], [8.089, 6.135, 5.783], [7.242, 4.876, 6.43], [1.99, 5.318, 16.235], [4.375, 1.796, 9.94], [4.852, 9.786, 12.753], [6.336, 0.711, 5.527], [5.078, 7.645, 11.253], [3.451, 5.639, 11.17], [6.229, 2.314, 7.566], [6.045, 5.273, 10.654], [2.962, 3.57, 12.739], [0.662, 1.818, 7.04], [0.393, 9.435, 6.433], [3.767, 2.085, 8.501], [6.037, 2.273, 5.969], [2.039, 2.406, 6.464], [8.977, 3.139, 8.238], [6.831, 1.205, 8.567], [1.933, 0.356, 11.294], [0.237, 0.528, 6.134], [6.647, 10.227, 7.946], [4.456, 2.57, 5.828], [3.451, 2.866, 7.084], [8.71, 9.004, 11.689], [1.895, 8.942, 5.991], [3.085, 4.076, 11.217], [9.952, 2.892, 6.955], [6.951, 3.549, 5.457], [3.434, 4.455, 7.366], [9.718, 8.455, 5.84], [8.378, 7.651, 6.375], [4.352, 3.232, 10.637], [1.828, 3.772, 10.252], [3.227, 8.516, 6.846], [6.157, 9.054, 15.994], [10.402, 5.292, 12.595], [6.0, 8.998, 18.795], [3.613, 6.975, 6.519], [5.702, 3.692, 12.846], [7.106, 9.215, 11.715], [6.135, 9.835, 6.449], [8.973, 6.149, 10.37], [0.512, 7.299, 9.285], [9.172, 7.65, 12.468], [0.296, 9.447, 8.046], [5.799, 5.492, 6.823], [6.734, 4.307, 11.777], [1.424, 9.526, 10.515], [1.478, 0.104, 23.013], [5.313, 8.858, 22.534], [0.664, 2.506, 16.378], [0.109, 0.107, 24.486], [9.103, 6.379, 19.779], [9.315, 1.853, 24.113], [1.477, 7.104, 23.012], [9.315, 8.852, 24.116], [3.589, 9.851, 14.974], [6.725, 5.249, 18.868], [3.685, 0.215, 17.544], [8.442, 2.925, 17.227], [5.358, 7.106, 24.492], [4.824, 8.878, 20.458], [8.17, 0.103, 24.541], [5.108, 5.346, 20.287], [2.59, 1.854, 22.729], [7.689, 3.402, 18.966], [8.223, 7.809, 17.17], [8.798, 6.539, 15.011], [0.11, 7.106, 24.486], [8.169, 3.604, 24.54], [4.062, 8.852, 24.117], [6.726, 7.104, 23.018], [6.453, 7.207, 20.808], [0.062, 5.359, 22.529], [4.052, 5.411, 16.48], [7.838, 1.854, 22.73], [3.098, 8.822, 19.211], [8.216, 0.226, 17.434], [2.404, 6.957, 19.105], [1.477, 3.604, 23.012], [2.32, 0.199, 19.09], [8.169, 7.103, 24.543], [5.358, 0.105, 24.491], [7.838, 5.355, 22.729], [4.056, 3.657, 20.315], [0.139, 1.917, 20.403], [7.84, 8.853, 22.73], [5.358, 3.605, 24.492], [4.062, 5.353, 24.118], [6.045, 6.145, 16.143], [1.141, 3.578, 21.036], [4.063, 1.852, 24.119], [5.09, 2.024, 20.482], [3.944, 7.013, 20.679], [0.063, 8.858, 22.529], [5.312, 5.358, 22.535], [1.329, 6.887, 20.804], [0.109, 3.605, 24.484], [2.917, 3.604, 24.54], [3.628, 7.598, 16.672], [9.474, 3.652, 19.78], [1.806, 3.597, 17.572], [3.949, 0.359, 20.393], [6.727, 0.103, 23.019], [1.279, 0.297, 20.898], [3.695, 3.621, 17.304], [1.269, 5.169, 18.775], [2.918, 0.103, 24.541], [0.094, 5.284, 20.419], [0.062, 1.858, 22.527], [2.591, 8.854, 22.726], [1.675, 2.155, 18.996], [9.314, 5.353, 24.114], [6.726, 3.604, 23.018], [5.311, 1.859, 22.534], [9.484, 1.505, 16.242], [10.081, 9.903, 15.955], [2.917, 7.103, 24.539], [7.554, 7.21, 19.085], [2.59, 5.354, 22.728], [6.344, 7.712, 13.705], [4.317, 4.281, 14.861], [7.173, 7.392, 15.486], [2.322, 0.098, 12.842], [6.588, 3.555, 20.889], [9.049, 2.015, 14.388], [9.886, 9.116, 17.614], [7.488, 0.07, 19.184], [7.776, 5.306, 12.552], [8.717, 1.273, 19.949], [6.322, 1.785, 18.871], [4.387, 9.27, 16.579], [9.4, 10.306, 12.312], [8.38, 1.475, 11.862], [0.346, 0.028, 18.444], [0.748, 7.853, 17.869], [4.063, 5.86, 18.54], [0.216, 6.176, 15.655], [6.438, 0.027, 20.909], [1.595, 7.801, 13.658], [9.827, 3.667, 13.637], [8.657, 9.034, 19.38]]}, "structure_after_r2SCAN": {"cell_angstrom": [10.5, 10.5, 30.0], "elements": "O O Si Si O O O O O Si O O O Si Si Si O O Si O Si O O Si O Si O Si O O O O O O O Si Si O Si O Si Si Si O O O Si Si O Si O O O O Si O O Si O O O O O O Si O O O O O Si O Hf O O O O Hf Hf Hf O O O O O Hf O Hf O Hf O O O O Hf Hf O O Hf O O O Hf Hf Hf O O O O Hf O O Hf O O Hf Hf O O O O O O O O Hf O Hf O O O O Hf O O O Hf Hf O Hf O O Hf O O O Ta O O O Ta Ta O O O Ta O Hg O O O Hg O Hg Hg O", "tags": "0101110001010011111010110011101101100000001000010100000110111011010100112212122211112121211122221212111212221122211211221221111211121221222112121111111111111111111111", "positions_angstrom": [[4.548, 9.423, 6.499], [9.809, 3.449, 9.602], [1.286, 8.733, 9.108], [0.648, 2.596, 9.931], [4.007, 1.776, 13.943], [3.279, 0.789, 10.663], [8.358, 1.677, 8.669], [8.595, 7.397, 7.962], [8.01, 4.345, 7.774], [4.519, 6.354, 10.505], [7.079, 8.586, 6.009], [0.689, 1.524, 11.156], [4.397, 6.359, 8.886], [4.321, 5.8, 7.389], [5.395, 8.595, 12.466], [3.465, 0.246, 13.776], [8.877, 8.788, 10.109], [7.192, 3.281, 11.39], [8.884, 6.148, 12.121], [0.946, 1.65, 8.651], [9.354, 7.381, 9.406], [2.76, 8.645, 8.42], [5.86, 1.247, 9.889], [3.897, 3.42, 13.818], [8.089, 6.135, 5.783], [7.242, 4.876, 6.43], [1.021, 5.39, 16.422], [4.324, 1.81, 9.969], [4.562, 9.906, 12.915], [6.336, 0.711, 5.527], [4.633, 7.79, 11.265], [3.194, 5.655, 11.118], [6.229, 2.314, 7.566], [5.786, 5.428, 10.858], [2.662, 3.633, 12.747], [0.662, 1.818, 7.04], [0.393, 9.435, 6.433], [3.767, 2.085, 8.501], [6.037, 2.273, 5.969], [2.039, 2.406, 6.464], [8.977, 3.139, 8.238], [6.831, 1.205, 8.567], [1.844, 0.364, 11.29], [0.237, 0.528, 6.134], [6.647, 10.227, 7.946], [4.456, 2.57, 5.828], [3.451, 2.866, 7.084], [8.378, 8.998, 11.628], [1.895, 8.942, 5.991], [2.941, 4.072, 11.228], [9.952, 2.892, 6.955], [6.951, 3.549, 5.457], [3.434, 4.455, 7.366], [9.718, 8.455, 5.84], [8.378, 7.651, 6.375], [4.26, 3.217, 10.754], [1.75, 3.712, 10.218], [3.227, 8.516, 6.846], [5.261, 9.02, 16.225], [10.067, 5.316, 12.856], [4.697, 9.208, 18.863], [3.613, 6.975, 6.519], [5.297, 4.047, 13.175], [6.784, 9.087, 11.751], [6.135, 9.835, 6.449], [8.915, 6.221, 10.474], [0.512, 7.299, 9.285], [9.02, 7.769, 12.54], [0.296, 9.447, 8.046], [5.799, 5.492, 6.823], [6.384, 4.507, 12.048], [1.369, 9.502, 10.534], [0.239, 0.247, 23.291], [4.073, 9.002, 22.812], [-0.52, 2.764, 16.804], [-1.13, 0.251, 24.764], [7.822, 6.432, 20.09], [8.076, 1.997, 24.392], [0.238, 7.248, 23.29], [8.076, 8.996, 24.394], [3.084, 10.059, 15.173], [5.461, 5.391, 19.114], [2.484, 0.25, 17.732], [7.194, 3.158, 17.475], [4.119, 7.25, 24.77], [3.635, 8.995, 20.728], [6.93, 0.247, 24.82], [3.893, 5.422, 20.584], [1.35, 1.997, 23.008], [6.476, 3.609, 19.257], [7.185, 7.8, 17.458], [7.983, 6.803, 15.228], [-1.129, 7.25, 24.765], [6.93, 3.748, 24.818], [2.823, 8.996, 24.395], [5.487, 7.248, 23.296], [5.207, 7.433, 20.991], [-1.177, 5.503, 22.807], [3.091, 5.498, 16.686], [6.598, 1.998, 23.008], [1.919, 8.906, 19.465], [7.109, 0.398, 17.701], [1.211, 7.047, 19.398], [0.238, 3.748, 23.291], [1.162, 0.276, 19.349], [6.93, 7.247, 24.821], [4.119, 0.249, 24.769], [6.599, 5.498, 23.007], [2.827, 3.756, 20.572], [-1.014, 2.057, 20.716], [6.601, 8.997, 23.008], [4.119, 3.749, 24.77], [2.822, 5.497, 24.396], [5.101, 6.16, 16.314], [-0.047, 3.732, 21.275], [2.823, 1.996, 24.397], [3.881, 2.153, 20.78], [2.722, 7.097, 20.907], [-1.176, 9.002, 22.808], [4.072, 5.502, 22.813], [0.096, 7.003, 21.042], [-1.13, 3.749, 24.763], [1.678, 3.748, 24.818], [2.697, 7.704, 16.89], [8.279, 3.748, 20.027], [0.764, 3.738, 17.953], [2.778, 0.482, 20.613], [5.488, 0.246, 23.297], [0.108, 0.433, 21.138], [2.696, 3.708, 17.508], [0.019, 5.31, 18.989], [1.678, 0.247, 24.819], [-1.126, 5.397, 20.716], [-1.177, 2.002, 22.806], [1.352, 8.998, 23.004], [0.559, 2.25, 19.264], [8.075, 5.497, 24.393], [5.487, 3.748, 23.296], [4.072, 2.003, 22.812], [8.292, 1.801, 16.575], [8.809, 10.071, 16.168], [1.677, 7.247, 24.818], [6.354, 7.298, 19.327], [1.35, 5.498, 23.006], [5.754, 7.74, 13.786], [3.552, 4.279, 15.126], [6.204, 7.455, 15.687], [2.062, 0.143, 12.885], [5.354, 3.713, 21.129], [8.249, 2.165, 14.611], [8.682, 9.203, 17.944], [6.327, 0.279, 19.471], [7.491, 5.534, 12.69], [7.578, 1.354, 20.271], [5.183, 1.925, 19.17], [3.509, 9.354, 16.986], [9.008, 10.346, 12.289], [8.0, 1.582, 11.996], [-0.817, 0.114, 18.679], [-0.457, 7.965, 18.125], [2.803, 5.869, 18.768], [-0.802, 6.172, 16.078], [5.256, 0.068, 21.114], [-1.068, 9.437, 14.272], [9.26, 3.748, 13.892], [7.456, 9.136, 19.569]]}, "run_times": ["melt and quench of 2 cells with the learned potential PET-MAD, 64 runs (166 atoms): 2,967 to 5,848 s each on 4 vCPUs (AMD EPYC, Intel Xeon).", "r²SCAN relaxation, 120 runs (166 atoms): 178 to 1,209 s each on 16 vCPUs (AMD EPYC, Intel Xeon).", "HSE06 single point, 3 runs (166 atoms): 631 to 930 s each on 16 vCPUs (AMD EPYC, Intel Xeon)."]}